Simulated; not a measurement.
{"formula": "Au6Zn3Ga", "space_group": "P2_1/m", "property": "orbital make-up of the electronic states", "method": {"name": "r²SCAN, with Löwdin's projections of the states", "program": "our DFT code", "known_error": "In our tests on 61 crystals, our DFT code and VASP agreed within 0.05 eV on a centre and 1 point on a share nine times in ten, but another choice of orbitals often changes a share by 10 to 60% of itself, and typically moves a centre by 0.1 eV, or by 0.3 for an early metal's d and 0.7 for a metal's p."}, "notes": ["Our DFT code projects the states on free atoms' orbitals, made orthogonal by Löwdin's method, and our own script averages over energy, so counts and shares are approximate.", "A shell's centre is the mean energy of the middle 80% of its filled states, over all its element's atoms, and its marks are the means around their 10% and 90% points. Its count includes its share of the bonds, so a formally empty shell has one too.", "In our tests against measurement (in arXiv:1505.05245 and arXiv:2007.11150), r²SCAN put the d states of Zn and Cd 1.6 to 3.2 eV too high.", "Energies are from the Fermi level, and states are counted down to −12 eV, or −17 for Zn 3d, Ga 4s and Ga 4p. A shell may have gaps between its marks, so its centre is a mean and needn't be a level. Weight in a distant band can pull a mark far out, and the centre too.", "Densities of states are of both spins, and are converged to about 5%, except beside narrow peaks and in dips. Those at the Fermi level are averaged over about 0.1 eV, so beside a steep edge they take in its tail.", "These states are calculated without spin–orbit coupling, which would split Au 5d."], "caution": "Some of these results are doubtful; see the notes after them.", "structure": {"cell": {"a": 7.969, "b": 4.492, "c": 9.902, "beta": 109.8}, "sites": [["Au", "2e", -0.0236, 0.25, 0.4098], ["Au", "2e", 0.2161, 0.25, 0.04], ["Au", "2e", 0.3063, 0.25, 0.3491], ["Au", "2e", 0.4599, 0.25, 0.6447], ["Au", "2e", 0.6113, 0.25, 0.1876], ["Au", "2e", 0.8892, 0.25, 0.8045], ["Zn", "2e", 0.17, 0.25, 0.7179], ["Zn", "2e", 0.7063, 0.25, 0.5032], ["Zn", "2e", 0.9233, 0.25, 0.1237], ["Ga", "2e", 0.587, 0.25, 0.9192]], "relaxed_in": "r²SCAN", "starting_structure": "a calculated one from the Alexandria database"}, "values": {"filled_shells": {"Au 5d": {"electrons_per_atom": 9.7, "centre_eV": -4.89, "lower_mark_eV": -6.8, "upper_mark_eV": -3.2}, "Zn 3d": {"electrons_per_atom": 10.0, "centre_eV": -7.79, "lower_mark_eV": -8.1, "upper_mark_eV": -6.7}, "Ga 4s": {"electrons_per_atom": 1.4, "centre_eV": -6.77, "lower_mark_eV": -10.0, "upper_mark_eV": -1.2}, "Ga 4p": {"electrons_per_atom": 2.6, "centre_eV": -4.16, "lower_mark_eV": -8.1, "upper_mark_eV": -0.7}}, "states_at_the_fermi_level_per_eV_per_atom": 0.26, "mean_states_per_eV_per_atom_in_ranges_from_the_fermi_level": {"−1.5 to 0 eV": 0.28, "−0.3 to 0 eV": 0.26, "0 to 0.3 eV": 0.26, "0 to 1.5 eV": 0.25}, "shares_at_the_fermi_level_percent": {"Au 5d": 16, "Ga 4p": 14, "Ga 4s": 5, "Zn 3d": 1, "the rest": 64}, "states_at_the_fermi_level_per_eV_per_atom_of_its_element": {"Au 5d": 0.068, "Zn 3d": 0.006, "Ga 4s": 0.14, "Ga 4p": 0.36}}, "ground_state": {"method": "r²SCAN", "program": "our DFT code", "energy_above_hull_meV_per_atom": 43, "magnetic_order": "none"}, "notes_on_the_results": {"notes": ["Within 1.5 eV of the Fermi level the density of states, per eV and atom and averaged over about 0.1 eV, is highest (0.32) at the lower end of that range. Within 1.5 eV of the Fermi level it is lowest (0.21) at +1.45 eV.", "The rest of the states lies in shells that aren't named, such as most elements' outer s, or in no orbital, as between the atoms. At the Fermi level it is so large that the named shells are a poor description. Most metals' empty p shells aren't projected on, so their neighbours' counts and shares take in part of that weight."]}, "run_times": {"this_property": ["Our DFT code, r²SCAN single point with density of states (20 atoms, 160 k-points, 945-point k-mesh for the density of states): 4.2 min on 16 vCPUs (Intel Xeon)."]}}